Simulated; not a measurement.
{"formula": "K2FeF5·H2O", "space_group": "C2/c", "property": "orbital make-up of the electronic states", "method": {"name": "r²SCAN+U (U = 2.5 eV on Fe), with Löwdin's projections of the states", "program": "our DFT code", "known_error": "In our tests on eleven compounds of Cr to Ni, VASP's U, which acts on other orbitals than our DFT code's, gave the d states 1 to 9 points more of the valence edge, in one made the lowest empty state another band's, and moved the d states' centre up by up to 0.4 eV and the anion's p down by up to 0.6 in the five where those were compared, while another choice of orbitals often changes a share by 10 to 60% of itself."}, "notes": ["Our DFT code projects the states on free atoms' orbitals, made orthogonal by Löwdin's method, and our own script averages over energy, so counts and shares are approximate.", "A shell's centre is the mean energy of the middle 80% of its filled states, over all its element's atoms, and its marks are the means around their 10% and 90% points. Its count includes its share of the bonds, so a formally empty shell has one too.", "What a shell has below the lowest energy that is counted, as in the 2s bands of N, O and F, is left out, so its count can be short.", "Energies are from the valence-band top, and states are counted down to −12 eV, or −17 for K 3p. A shell may have gaps between its marks, so its centre is a mean and needn't be a level. Weight in a distant band can pull a mark far out, and the centre too.", "The U lowers the filled states of the shell that it acts on and raises the empty ones, so these figures depend on its size.", "The shares of the highest filled and the lowest empty state are means over any states that are degenerate with them. Those within 0.3 eV can differ, since a flatter band nearby can outweigh that state.", "The rest of the states lies in shells that aren't named, such as most elements' outer s, or in no orbital, as between the atoms. Most metals' empty p shells aren't projected on, so their neighbours' counts and shares take in part of that weight.", "The remaining notes are on the crystal's structure and ground state.", "In our tests on five chlorides and bromides, the gap in r²SCAN with a U was up to 1.5 eV too narrow. We have tested no fluoride, whose gap may be several eV too narrow.", "r²SCAN+U can choose the wrong magnetic order, or give one to a crystal that really has none."], "values": {"filled_shells": {"K 3p": {"electrons_per_atom": 6.0, "centre_eV": -10.12, "lower_mark_eV": -10.2, "upper_mark_eV": -10.0}, "Fe 3d": {"electrons_per_atom": 5.5, "centre_eV": -5.01, "lower_mark_eV": -6.2, "upper_mark_eV": -1.1}, "O 2p": {"electrons_per_atom": 5.1, "centre_eV": -3.41, "lower_mark_eV": -7.2, "upper_mark_eV": -0.8}, "H 1s": {"electrons_per_atom": 0.3, "centre_eV": -6.75, "lower_mark_eV": -7.3, "upper_mark_eV": -3.9}, "F 2p": {"electrons_per_atom": 5.7, "centre_eV": -1.95, "lower_mark_eV": -3.6, "upper_mark_eV": -1.0}}, "shares_within_0.3_eV_of_the_valence_band_top_percent": {"F 2p": 69, "Fe 3d": 25, "O 2p": 4, "the rest": 2}, "shares_within_0.3_eV_of_the_conduction_band_bottom_percent": {"Fe 3d": 92, "F 2p": 7, "O 2p": 1, "the rest": 1}, "shares_of_the_highest_filled_state_percent": {"F 2p": 69, "Fe 3d": 25, "O 2p": 4, "the rest": 2}, "shares_of_the_lowest_empty_state_percent": {"Fe 3d": 93, "F 2p": 6, "the rest": 1}}, "structure": {"cell": {"a": 9.714, "b": 7.879, "c": 7.868, "beta": 97.92}, "sites": [["K", "8f", 0.2027, 0.004, 0.0381], ["Fe", "4e", 0, 0.2958, 0.25], ["O", "4e", 0, 0.5581, 0.25], ["H", "8f", 0.0293, 0.3729, 0.6564], ["F", "4e", 0, 0.0512, 0.25], ["F", "8f", 0.0793, 0.2959, 0.4911], ["F", "8f", 0.1843, 0.3063, 0.1871]], "relaxed_in": "r²SCAN+U (U = 2.5 eV on Fe)", "starting_structure": "a calculated one from the Materials Project"}, "ground_state": {"method": "r²SCAN+U", "program": "our DFT code", "energy_above_hull_meV_per_atom": 2, "magnetic_order": "antiferromagnetic"}, "notes_on_the_results": {"notes": ["The highest energy at which K 3p holds most of the states is −9.97 eV, and the next band begins 2.65 eV above that."]}, "run_times": {"this_property": ["Our DFT code, r²SCAN+U single point with density of states (22 atoms, 4×4×4 k-mesh, 567-point k-mesh for the density of states, spin-polarised): 1.8 min on 16 vCPUs (AMD EPYC)."]}}